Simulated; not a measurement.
{"formula": "Y6Au5", "space_group": "Immm", "property": "plasma frequency and Fermi velocity", "method": {"name": "r²SCAN", "program": "The DFT code and BoltzTraP2 26.3.1", "known_error": "In our tests on 28 metals, its plasma frequencies missed the measured ones by 13% in the median and were mostly too high, most of all in the magnets Fe and FeSn, at 1.7 and 2.6 times the measured."}, "notes": ["BoltzTraP2 interpolated the bands from 903 irreducible k-points. The sums over the Fermi surface are at 300 K, without spin–orbit coupling. The plasma frequency is Drude's, unscreened. All electrons are taken to have one mean free path λ, which isn't calculated. Correlations that make electrons heavier are left out."], "values": {"plasma_frequency_eV": 3.16, "rms_fermi_velocity_1e5_m_per_s": 3.83, "resistivity_times_mean_free_path_1e-16_ohm_m2": 20.4, "lowest_plasma_frequency_eV": 2.41, "highest_plasma_frequency_eV": 3.66, "resistivity_times_mean_free_path_along_best_axis_1e-16_ohm_m2": 15.7, "resistivity_times_mean_free_path_along_worst_axis_1e-16_ohm_m2": 33.7}, "structure": {"cell": {"a": 5.026, "b": 7.163, "c": 15.102}, "sites": [["Y", "4g", 0, 0.249, 0], ["Y", "8l", 0, 0.2503, 0.3349], ["Au", "2b", 0, 0.5, 0.5], ["Au", "4i", 0, 0, 0.1723], ["Au", "4j", 0.5, 0, 0.3395]], "relaxed_in": "r²SCAN", "starting_structure": "a calculated one from the Alexandria database"}, "ground_state": {"method": "r²SCAN", "program": "dft", "energy_above_hull_meV_per_atom": 80, "magnetic_order": "none"}, "notes_on_the_results": {"notes": ["The plasma frequency is 3.66 eV along b, 3.29 along a and 2.41 along c, with a root mean square of 3.16. On their own k-mesh, these sums have 0.64 states per eV and atom at the Fermi level.", "The resistivity times λ is 15.7 × 10⁻¹⁶ Ω m² along b, 18.5 along a and 33.7 along c, with a harmonic mean of 20.4."]}, "run_times": {"this_property": ["r²SCAN single point with band energies, 7 runs (11 atoms, 160 k-points): from 9 s (bands at 50 k-points) to 80 s (bands at 903 k-points) on 16 vCPUs, summing to 3.9 min.", "BoltzTraP2, band interpolation and Boltzmann transport, 4 runs (11 atoms, 8 bands): from 2 s (50 irreducible k-points) to 8 s (903 irreducible k-points) on 4 vCPUs (AMD EPYC), summing to 16 s.", "Together these used 63 vCPU-minutes."]}}